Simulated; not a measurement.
{"formula": "Ba2Pt6BP", "space_group": "R-3m", "property": "Bader charges", "method": {"name": "r²SCAN, with Bader's analysis of the density", "program": "our DFT code", "known_error": "In our tests on over 100 crystals, our DFT code's and VASP's mean charges of an element differed by 0.01 e in the median, and by about 0.3 e at most, in perchlorates, where our DFT code's match a calculation with all the electrons."}, "notes": ["A Bader charge is not an oxidation state: in a salt it's usually smaller, and in an alloy it also counts how the atoms share the space.", "Our own script averages the atoms' charges, and gives any maximum of the density on a bond between two like atoms of a non-metal or metalloid to those atoms.", "Electrons between the atoms, as in an electride, count as an atom's unless the density has a maximum there.", "The values leave out spin–orbit coupling."], "values": {"mean_charges_e": {"Ba": 1.33, "Pt": -0.47, "B": 0.14, "P": -0.01}, "mean_basin_volumes_Å3": {"Ba": 22.8, "Pt": 20.5, "B": 7.5, "P": 14.5}}, "structure": {"cell": {"a": 6.329, "c": 16.456}, "sites": [["Ba", "6c", 0, 0, 0.2108], ["Pt", "18h", 0.1454, 0.8546, 0.6126], ["B", "3a", 0, 0, 0], ["P", "3b", 0, 0, 0.5]], "relaxed_in": "r²SCAN", "starting_structure": "a calculated one from the Alexandria database"}, "ground_state": {"method": "r²SCAN", "program": "our DFT code", "energy_above_hull_meV_per_atom": 77, "magnetic_order": "none"}, "run_times": {"this_property": ["Our DFT code, r²SCAN single point with Bader charges (10 atoms, 448 k-points): 35 s on 4 vCPUs (Intel Xeon)."]}}